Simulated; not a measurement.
{"formula": "Sr4RhTaO8", "space_group": "Cmmm", "property": "point defect", "of": {"defect": "Ti on Ta's site"}, "method": {"name": "r²SCAN supercell at one k-point, searched from several starting structures in PBEsol, corrected for its size, and set against HSE06's band edges", "program": "VASP 6.6.1, with our DFT code for the band edges and the permittivity, and pydefect 0.10.1 for the correction", "known_error": "Twenty-four acceptors' levels were 0.26 eV from measured ones on average, and mostly too deep; formation energies were 0.5 eV off for Schottky and Frenkel pairs, nearly all in halides, and a like calculation of neutral oxygen vacancies was 0.8 eV off."}, "notes": ["Charges from +1 to −2 were calculated, in a supercell of 84 atoms whose images lie 11.1 Å apart. There, at one mean-value k-point, away from Γ, VASP relaxed ten defect structures with PBEsol, and then, with r²SCAN, the best at each charge that the defect held. A relaxation stops, often at its first step in the second functional, once it is predicted to gain under 4 meV more in the first or 8 meV in the second, and that gain is counted. One that runs out of steps may have up to 50 meV left. The size correction (after Kumagai and Oba) uses a static permittivity of 13 to 21 by axis.", "Where Ti has a partly filled d or f shell, its levels are less sure, since r²SCAN misplaces such a shell.", "The remaining notes are on the crystal's structure and ground state.", "In our tests on compounds of Rh, Ir, Pd, Pt or Au with oxygen or a halogen, the gap in r²SCAN was typically 30 to 50% narrower than HSE06's, which may itself be too wide."], "caution": "Some of these results are doubtful; see the notes after them.", "structure": {"cell": {"a": 5.574, "b": 12.697, "c": 5.568}, "sites": [["Sr", "4i", 0, 0.3524, 0], ["Sr", "4j", 0, 0.1453, 0.5], ["Rh", "2a", 0, 0, 0], ["Ta", "2c", 0.5, 0, 0.5], ["O", "4i", 0, 0.1642, 0], ["O", "4j", 0, 0.34, 0.5], ["O", "8o", 0.2529, 0, 0.2539]], "relaxed_in": "r²SCAN", "starting_structure": "a guess, made by putting other elements into another crystal's structure, and relaxing or resizing it with learned potentials"}, "values": {"host_band_gap_eV": 3.5, "stable_charges": [-1], "further_charges_may_be_stable": true, "transition_levels": [], "formation_energy_with_fermi_level_at_valence_band_top_eV": {"-1": 0.72, "-2": 4.74}, "formation_energy_with_fermi_level_in_mid_gap_eV": -1.02, "growth_for_these_energies": {"favours_the_defect": "most", "chemical_potentials_from_elements_at_0_K_eV": {"Ti": -9.13, "Ta": -9.96}, "in_equilibrium_with": ["solid Sr₂TiO₄ from the Materials Project", "solid Sr₈Rh₃TiO₁₆ (structure by analogy)"]}}, "ground_state": {"method": "r²SCAN", "program": "our DFT code", "energy_above_hull_meV_per_atom": 0, "magnetic_order": "none"}, "notes_on_the_results": {"notes": ["Aligned by the mean electrostatic potential, HSE06's valence-band top lies 0.96 eV below r²SCAN's, and its conduction-band bottom 0.68 eV above r²SCAN's, whose gap is 1.86 eV with the supercell's settings. These values leave out spin–orbit coupling, which hardly changes the ground state's gap. Unless it is said below, a deep level stays put while those edges move, so its depth changes by that edge's shift.", "It isn't known whether the defect can turn positive.", "At a charge of −1, it has 6 O at 1.92 to 2.06 Å, where Ta had 6 O at 1.94 to 2.03 Å. At a charge of 0 the defect has the localised hole. 48% of its orbital is on one Rh, with 11% on another Rh and 7% on one O, up to 5.5 Å away. The first Rh's 6 bonds to O, of 1.99 to 2.09 Å, shorten by between 0.01 and 0.05 Å.", "The following capture's numbers are only for information, and aren't settled, since the energy of one of its two charges isn't. At a charge of 0 the defect can capture an electron from the conduction-band bottom, which frees 3.00 eV. The atoms then move, by 0.9 amu^½ Å in mass-weighted distance, and give 0.44 eV to phonons, so the emission peaks at 2.56 eV. Of that relaxation, 0.25 eV is the correction for the cell's size, mostly for the ions' polarisation beyond it. The motion and its forces are only those within the cell. By the forces that set off that motion, the phonons' mean energy is 82 meV, and so the Huang–Rhys factor is 5.3. That makes the band 0.45 eV wide at half its height in the cold, and 0.47 eV at 300 K. The two states' parabolas cross 3.7 eV up, which is the classical barrier to capture without light. Any error in HSE06's gap passes into these energies.", "A hole traps itself beside it by 0.50 eV, and in the perfect crystal by 0.44 eV, so the defect hardly binds it, and the energy and levels at a charge of 0 aren't counted.", "These numbers aren't settled, and are only for information. With the Fermi level at the valence-band top, the formation energy came out at 0.22 eV at a charge of 0. A localised carrier's energy is from an orbital of the distorted cell without it, and moves with its band edge from r²SCAN to HSE06. Counted from the valence-band top, the runs put the level (0/−1) at 0.50 eV.", "O₂ is taken as no richer than at 1000 K and 1 bar, and all else is at 0 K. With the Fermi level less than 2.77 eV below the conduction-band bottom its energy is below zero, so it would form until it had pushed the Fermi level back.", "At a charge of −2, where it isn't stable, the last carriers may be the band's own, which only so small a cell holds near the defect. Only the nearest neighbours are listed, so longer bonds may be left out. In such a compound of Rh and Ta, HSE06's gap may be too wide as well as too narrow, and the levels' depths err with it. The edges' error also passes into the formation energies of charged states, and of those with a shallow or localised carrier."]}, "run_times": {"this_property": ["Our DFT code, r²SCAN single point (14 atoms, 48 k-points): 13 s on 4 vCPUs (Intel Xeon).", "Our DFT code, HSE06 single point with band energies (14 atoms, 48 k-points, bands at 3 k-points): 2.2 min on 16 vCPUs (Intel Xeon).", "Our DFT code, r²SCAN single point with band energies (14 atoms, 162 k-points, bands at 4 k-points): 22 s on 4 vCPUs (Intel Xeon).", "Our DFT code, r²SCAN DFPT Γ-point phonons, permittivity and Born charges with their ground state (14 atoms, 96 k-points, further k-points of its own for the field's response): 52 s on 16 vCPUs (AMD EPYC).", "pydefect, finite-size charge corrections, 15 runs: 2 to 4 s each on 4 vCPUs (Intel Xeon), summing to 45 s.", "Its runs, timed or not, include those on the perfect crystal, and any on an element, but not those behind its hull of competing phases."]}}